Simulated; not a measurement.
{"formula": "Mg2Zr2Zn", "space_group": "I4/mmm", "property": "relaxed structure and formation energy", "method": {"name": "r²SCAN", "program": "dft", "known_error": "On alloys and other crystals with few anions or none in our tests, it missed measured formation enthalpies by 0.05 eV per atom and volumes by 1.5% on average. Its competing phases and elements may have used any of our builds. Put on one zero, their energies agreed within 0.13 meV per atom in nine of ten, but about one magnetic run in fifty ended in another state."}, "notes": ["A learned potential took the relaxation's first steps, and DFT finished it. No distortion of lower symmetry was looked for, except any that an order of spins or orbitals brings, so the crystal may be unstable against one.", "The hull is built from a list of measured and predicted phases of these elements, in the same method. Most of those were relaxed by a learned potential and then loosely by DFT, which in a few left the potential's cell as it was.", "In our tests the cohesive energies of 22 transition metals missed by 0.4 eV per atom on average, and a compound carries its elements' errors in proportion.", "The states at the Fermi level are averaged over about 0.1 eV.", "The formation energy is relative to hcp Mg, ω-Zr (lower in r²SCAN than its usual form) and hcp Zn.", "Our list of phases has no other structure of this formula, so none was compared."], "caution": "Some of these results are doubtful; see the notes after them.", "values": {"formation_energy_eV_per_atom": -0.11, "energy_above_hull_meV_per_atom": 28, "cohesive_energy_eV_per_atom": 3.36, "band_gap_eV": 0.0, "states_at_fermi_level_per_eV_per_atom": 0.59, "unenhanced_sommerfeld_coefficient_mJ_per_K2_per_mol_of_atoms": 1.4, "density_g_per_cm3": 4.77, "volume_Å3_per_atom": 20.63, "magnetic_order": "antiferromagnetic", "kind_of_order_is_decided_in_this_method": false, "net_moment_μB_per_formula_unit": 0.0, "dimensions_of_bonding": 3, "is_polar": false, "nearest_neighbours_Å": {"Zr–Zn": 2.89, "Mg–Mg": 3.11}, "neighbours": {"Mg": "8 Mg (4 at 3.11 and 4 at 3.17 Å) and 4 Zr at 3.16 Å [cuboctahedron]", "Zr": "4 Zn at 2.89 Å, 4 Mg at 3.16 Å and 5 Zr (4 at 3.17 and 1 at 3.66 Å)", "Zn": "8 Zr at 2.89 Å and 4 Zn at 3.17 Å [cuboctahedron]"}, "lowest_mixture_of_other_formulas": [{"formula": "MgZr", "space_group": "P4/nmm", "share_of_atoms": 0.4, "formation_energy_eV_per_atom": -0.023, "structure_is_from": "OQMD"}, {"formula": "ZrZn", "space_group": "Pm-3m", "share_of_atoms": 0.4, "formation_energy_eV_per_atom": -0.322, "structure_is_from": "the Materials Project"}, {"formula": "Mg", "share_of_atoms": 0.2}], "energy_above_that_mixture_meV_per_atom": 28}, "structure": {"cell": {"a": 3.17, "c": 20.535}, "sites": [["Mg", "4e", 0, 0, 0.1976], ["Zr", "4e", 0, 0, 0.4109], ["Zn", "2a", 0, 0, 0]], "relaxed_in": "r²SCAN", "before_relaxation": {"source": "a calculated one from the Alexandria database", "space_group": "I4/mmm", "cell": {"a": 3.175, "c": 20.596}, "sites": [["Mg", "4e", 0, 0, 0.1975], ["Zr", "4e", 0, 0, 0.4101], ["Zn", "2a", 0, 0, 0]]}}, "notes_on_the_results": {"notes": ["The magnetic order is undecided, since the lowest states are too close to rank with confidence. Only some starts reach its moments, and DFT often gives such a metal moments that the real one lacks, so this one's may not be real."]}, "run_times": {"relaxation_and_ground_state": ["The learned potential PET-MAD, first guess at the structure, which DFT may not use (5 atoms): 9 s on 4 vCPUs (Intel Xeon).", "r²SCAN single point, 13 runs: from 6 s (5 atoms, 324 k-points, light settings) to 17 s (10 atoms, 200 k-points, spin-polarised, light settings) on 4 vCPUs (AMD EPYC), summing to 2.5 min.", "r²SCAN single point, 3 runs (10 atoms, spin-polarised): from 8 s (196 k-points, light settings) to 11 s (512 k-points) on 16 vCPUs, summing to 28 s.", "r²SCAN relaxation, 2 runs (5 atoms, 400 k-points, spin-polarised): 26 s (5 steps) and 42 s (8 steps) on 4 vCPUs (AMD EPYC).", "r²SCAN relaxation (10 atoms, 512 k-points, spin-polarised, 5 steps): 21 s on 16 vCPUs (AMD EPYC).", "r²SCAN single point with band energies (10 atoms, 512 k-points, bands at 126 k-points, spin-polarised): 19 s on 16 vCPUs (AMD EPYC).", "Together these used 33 vCPU-minutes."]}}